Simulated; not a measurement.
{"series": "Responses to fields and strains: AlN with n Mg on cation sites and n Ti on cation sites, in a cell of 48 formula units, as a film at +3% strain", "what_changes": "the number n", "about": "These values are gathered from the members' own records, and the series may have further members that aren't given here. A pair of members is compared in the methods that have both. The methods disagree on it if two put it in opposite orders, each by more than any stated margin, and it's otherwise too close to tell if one is within that margin. Signs are counted likewise. A percentage is null where the mean size is within the margin. Agreement between methods doesn't show that they're right.", "quantities": [{"quantity": "the wurtzite phase's static permittivity along c", "methods_and_checks": ["DFT, for one domain at 0 K, from structures that the learned potential PET-MAD proposed. Each functional has its own relaxations. Against measurements, the static permittivity of stress-free cells in r²SCAN+rVV10 had errors of −35 to +15% (9 values) in AlN and its alloys."], "members": [{"member": "n = 0 (Al48N48)", "r²SCAN+rVV10": 9.77, "r²SCAN": 9.76, "PBEsol": 10.56, "LDA": 10.27}, {"member": "n = 4 (Al40Mg4Ti4N48)", "r²SCAN+rVV10": 12.21, "r²SCAN": 12.16, "PBEsol": 13.36, "LDA": 13.1}, {"member": "n = 8 (Al32Mg8Ti8N48)", "r²SCAN+rVV10": 13.75, "r²SCAN": 13.6, "PBEsol": 15.17, "LDA": 15.2}], "agreement": {"margin": 0.05, "all methods": {"on_each_member's_sign": {"agree": 3, "disagree": 0}, "on_each_pair's_order": {"agree": 3, "disagree": 0}}, "r²SCAN against r²SCAN+rVV10": {"on_each_member's_sign": {"agree": 3, "disagree": 0}, "on_each_pair's_order": {"agree": 3, "disagree": 0}, "mean_difference": -0.07, "mean_absolute_difference_as_percent_of_the_mean_size": 0.6, "mean_absolute_difference_in_changes_between_members_as_percent_of_their_mean_size": 3.5}, "PBEsol against r²SCAN+rVV10": {"on_each_member's_sign": {"agree": 3, "disagree": 0}, "on_each_pair's_order": {"agree": 3, "disagree": 0}, "mean_difference": 1.12, "mean_absolute_difference_as_percent_of_the_mean_size": 9.4, "mean_absolute_difference_in_changes_between_members_as_percent_of_their_mean_size": 15.8}, "LDA against r²SCAN+rVV10": {"on_each_member's_sign": {"agree": 3, "disagree": 0}, "on_each_pair's_order": {"agree": 3, "disagree": 0}, "mean_difference": 0.947, "mean_absolute_difference_as_percent_of_the_mean_size": 7.9, "mean_absolute_difference_in_changes_between_members_as_percent_of_their_mean_size": 23.9}}}, {"quantity": "the wurtzite phase's e33, in C/m²", "methods_and_checks": ["DFT, for one domain at 0 K, from structures that the learned potential PET-MAD proposed. Each functional has its own relaxations. Against measurements, the constants e of stress-free cells in r²SCAN+rVV10 had errors of −13 to +24% (14 values) in AlN and its alloys."], "members": [{"member": "n = 0 (Al48N48)", "r²SCAN+rVV10": 2.13, "r²SCAN": 2.08, "PBEsol": 2.25, "LDA": 2.32}, {"member": "n = 4 (Al40Mg4Ti4N48)", "r²SCAN+rVV10": 2.69, "r²SCAN": 2.61, "PBEsol": 2.88, "LDA": 3.0}, {"member": "n = 8 (Al32Mg8Ti8N48)", "r²SCAN+rVV10": 3.12, "r²SCAN": 2.97, "PBEsol": 3.37, "LDA": 3.67}], "agreement": {"margin": 0.015, "all methods": {"on_each_member's_sign": {"agree": 3, "disagree": 0}, "on_each_pair's_order": {"agree": 3, "disagree": 0}}, "r²SCAN against r²SCAN+rVV10": {"on_each_member's_sign": {"agree": 3, "disagree": 0}, "on_each_pair's_order": {"agree": 3, "disagree": 0}, "mean_difference": -0.0933, "mean_absolute_difference_as_percent_of_the_mean_size": 3.5, "mean_absolute_difference_in_changes_between_members_as_percent_of_their_mean_size": 10.1}, "PBEsol against r²SCAN+rVV10": {"on_each_member's_sign": {"agree": 3, "disagree": 0}, "on_each_pair's_order": {"agree": 3, "disagree": 0}, "mean_difference": 0.187, "mean_absolute_difference_as_percent_of_the_mean_size": 7.1, "mean_absolute_difference_in_changes_between_members_as_percent_of_their_mean_size": 13.1}, "LDA against r²SCAN+rVV10": {"on_each_member's_sign": {"agree": 3, "disagree": 0}, "on_each_pair's_order": {"agree": 3, "disagree": 0}, "mean_difference": 0.35, "mean_absolute_difference_as_percent_of_the_mean_size": 13.2, "mean_absolute_difference_in_changes_between_members_as_percent_of_their_mean_size": 36.4}}}, {"quantity": "the wurtzite phase's d33 with its plane clamped, in pm/V", "methods_and_checks": ["DFT, for one domain at 0 K, from structures that the learned potential PET-MAD proposed. Each functional has its own relaxations. Against measurements, the constants d of stress-free cells in r²SCAN+rVV10 had errors of −22 to +28% (9 values) in AlN and its alloys."], "members": [{"member": "n = 0 (Al48N48)", "r²SCAN+rVV10": 7.27, "r²SCAN": 7.08, "PBEsol": 8.55, "LDA": 8.44}, {"member": "n = 4 (Al40Mg4Ti4N48)", "r²SCAN+rVV10": 12.34, "r²SCAN": 11.74, "PBEsol": 15.1, "LDA": 15.37}, {"member": "n = 8 (Al32Mg8Ti8N48)", "r²SCAN+rVV10": 20.37, "r²SCAN": 18.48, "PBEsol": 26.54, "LDA": 30.73}], "agreement": {"margin": 0.05, "all methods": {"on_each_member's_sign": {"agree": 3, "disagree": 0}, "on_each_pair's_order": {"agree": 3, "disagree": 0}}, "r²SCAN against r²SCAN+rVV10": {"on_each_member's_sign": {"agree": 3, "disagree": 0}, "on_each_pair's_order": {"agree": 3, "disagree": 0}, "mean_difference": -0.893, "mean_absolute_difference_as_percent_of_the_mean_size": 6.7, "mean_absolute_difference_in_changes_between_members_as_percent_of_their_mean_size": 13.0}, "PBEsol against r²SCAN+rVV10": {"on_each_member's_sign": {"agree": 3, "disagree": 0}, "on_each_pair's_order": {"agree": 3, "disagree": 0}, "mean_difference": 3.4, "mean_absolute_difference_as_percent_of_the_mean_size": 25.5, "mean_absolute_difference_in_changes_between_members_as_percent_of_their_mean_size": 37.3}, "LDA against r²SCAN+rVV10": {"on_each_member's_sign": {"agree": 3, "disagree": 0}, "on_each_pair's_order": {"agree": 3, "disagree": 0}, "mean_difference": 4.85, "mean_absolute_difference_as_percent_of_the_mean_size": 36.4, "mean_absolute_difference_in_changes_between_members_as_percent_of_their_mean_size": 70.2}}}, {"quantity": "the wurtzite phase's thickness coupling kt², in %", "methods_and_checks": ["DFT, for one domain at 0 K, from structures that the learned potential PET-MAD proposed. Each functional has its own relaxations. Against measurements, the coupling of stress-free cells in r²SCAN+rVV10 had errors of −4 to +94% (7 values) in AlN and its alloys."], "members": [{"member": "n = 0 (Al48N48)", "r²SCAN+rVV10": 15.2, "r²SCAN": 14.6, "PBEsol": 17.1, "LDA": 17.7}, {"member": "n = 4 (Al40Mg4Ti4N48)", "r²SCAN+rVV10": 23.5, "r²SCAN": 22.1, "PBEsol": 26.9, "LDA": 28.5}, {"member": "n = 8 (Al32Mg8Ti8N48)", "r²SCAN+rVV10": 34.3, "r²SCAN": 31.3, "PBEsol": 40.0, "LDA": 45.6}], "agreement": {"margin": 0.15, "all methods": {"on_each_member's_sign": {"agree": 3, "disagree": 0}, "on_each_pair's_order": {"agree": 3, "disagree": 0}}, "r²SCAN against r²SCAN+rVV10": {"on_each_member's_sign": {"agree": 3, "disagree": 0}, "on_each_pair's_order": {"agree": 3, "disagree": 0}, "mean_difference": -1.67, "mean_absolute_difference_as_percent_of_the_mean_size": 6.8, "mean_absolute_difference_in_changes_between_members_as_percent_of_their_mean_size": 12.6}, "PBEsol against r²SCAN+rVV10": {"on_each_member's_sign": {"agree": 3, "disagree": 0}, "on_each_pair's_order": {"agree": 3, "disagree": 0}, "mean_difference": 3.67, "mean_absolute_difference_as_percent_of_the_mean_size": 15.1, "mean_absolute_difference_in_changes_between_members_as_percent_of_their_mean_size": 19.9}, "LDA against r²SCAN+rVV10": {"on_each_member's_sign": {"agree": 3, "disagree": 0}, "on_each_pair's_order": {"agree": 3, "disagree": 0}, "mean_difference": 6.27, "mean_absolute_difference_as_percent_of_the_mean_size": 25.8, "mean_absolute_difference_in_changes_between_members_as_percent_of_their_mean_size": 46.1}}}, {"quantity": "the wurtzite phase's C33, in GPa", "methods_and_checks": ["DFT, for one domain at 0 K, from structures that the learned potential PET-MAD proposed. Each functional has its own relaxations. Against measurements, the stiffness of stress-free cells in r²SCAN+rVV10 had errors of −16 to +14% (19 values) in AlN and its alloys."], "members": [{"member": "n = 0 (Al48N48)", "r²SCAN+rVV10": 293.0, "r²SCAN": 294.0, "PBEsol": 264.0, "LDA": 275.0}, {"member": "n = 4 (Al40Mg4Ti4N48)", "r²SCAN+rVV10": 218.0, "r²SCAN": 222.0, "PBEsol": 191.0, "LDA": 195.0}, {"member": "n = 8 (Al32Mg8Ti8N48)", "r²SCAN+rVV10": 153.0, "r²SCAN": 161.0, "PBEsol": 127.0, "LDA": 119.0}], "agreement": {"margin": 1.5, "all methods": {"on_each_member's_sign": {"agree": 3, "disagree": 0}, "on_each_pair's_order": {"agree": 3, "disagree": 0}}, "r²SCAN against r²SCAN+rVV10": {"on_each_member's_sign": {"agree": 3, "disagree": 0}, "on_each_pair's_order": {"agree": 3, "disagree": 0}, "mean_difference": 4.33, "mean_absolute_difference_as_percent_of_the_mean_size": 2.0, "mean_absolute_difference_in_changes_between_members_as_percent_of_their_mean_size": 5.0}, "PBEsol against r²SCAN+rVV10": {"on_each_member's_sign": {"agree": 3, "disagree": 0}, "on_each_pair's_order": {"agree": 3, "disagree": 0}, "mean_difference": -27.3, "mean_absolute_difference_as_percent_of_the_mean_size": 12.3, "mean_absolute_difference_in_changes_between_members_as_percent_of_their_mean_size": 2.1}, "LDA against r²SCAN+rVV10": {"on_each_member's_sign": {"agree": 3, "disagree": 0}, "on_each_pair's_order": {"agree": 3, "disagree": 0}, "mean_difference": -25.0, "mean_absolute_difference_as_percent_of_the_mean_size": 11.3, "mean_absolute_difference_in_changes_between_members_as_percent_of_their_mean_size": 11.4}}}]}